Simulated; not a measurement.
{"formula": "Cs3Sb2Cl9", "space_group": "P-3m1", "property": "an insulator's quasiparticle gap, as photoemission measures it", "method": {"name": "a repeat of G₀W₀, starting from the crystal as relaxed in r²SCAN+rVV10", "program": "VASP 6.6.1", "settings": {"start": "r²SCAN"}, "as_run": ["G₀W₀ was repeated only on a coarser k-mesh and with the smaller bases, with no estimate of the repeat's own error. The corrections for finer meshes and for the largest basis are our DFT code's in both results, and are unchecked."], "by_quantity": ["band gap, least direct gap: G₀W₀ from r²SCAN"], "the_first_calculation_in_general": "One step of many-body perturbation theory corrects a starting functional's band edges for screened exchange and correlation. Excitons, phonons and spin–orbit coupling, which usually lower absorption edges, are left out. Started from r²SCAN it averaged 0.1 eV above 24 simple solids' measured gaps, and started from HSE06 0.3, scattering by 0.2. From r²SCAN, shallow filled d levels left gaps too narrow, by 1.4 eV in CuCl and 0.5 in ZnO, probably partly because our basis is incomplete. Our DFT code calculates the quasiparticle levels. Our own scripts extrapolate them in plane waves and k-points, interpolate the corrections onto the crystal's denser bands, and for heavy atoms may estimate spin–orbit coupling from its effect in r²SCAN."}, "caution": "Some of these results are doubtful; see the notes after them.", "structure": {"cell": {"a": 7.497, "c": 9.232}, "sites": [["Cs", "1a", 0, 0, 0], ["Cs", "2d", "1/3", "2/3", 0.3311], ["Sb", "2d", "1/3", "2/3", 0.8094], ["Cl", "3e", 0.5, 0, 0], ["Cl", "6i", 0.1714, 0.8286, 0.6611]], "relaxed_in": "r²SCAN+rVV10", "starting_structure": "a measured one from the Crystallography Open Database"}, "values": {"band_gap_by_G₀W₀_from_r²SCAN_in_eV": 3.89, "least_direct_gap_by_G₀W₀_from_r²SCAN_in_eV": 3.99, "excess_of_the_least_direct_gap_over_the_band_gap_by_G₀W₀_from_r²SCAN_in_eV": 0.1}, "notes_on_the_results": {"notes": ["VASP repeated G₀W₀ from r²SCAN on the ground state's structure, with its own PAW files, on 6 k-points. A band edge lies off that mesh, so the two codes are taken to differ there as they do on it. VASP also repeated the runs that extrapolate the basis, up to a cutoff of 165 eV in the screening, on a coarse mesh. The corrections for finer meshes and higher cutoffs are our DFT code's.", "Band gap by G₀W₀: 3.89 eV with VASP's runs in place of those of our DFT code, against 3.90 from our DFT code alone. The least direct gap is 3.99 eV, against 4.00.", "G₀W₀ was repeated only on a coarser k-mesh and with the smaller bases, with no estimate of the repeat's own error. The corrections for finer meshes and for the largest basis are our DFT code's in both results, and are unchecked."]}, "run_times": {"this_calculation": ["VASP, G₀W₀@r²SCAN quasiparticle energies with their ground state, 2 runs (14 atoms, 6 k-points): 48 min (1,088 bands, 100 eV screening cutoff) and 49 min (1,168 bands, 105 eV screening cutoff) on 16 vCPUs (AMD EPYC).", "VASP, G₀W₀@r²SCAN quasiparticle energies with their ground state (14 atoms, 6 k-points, 2,220 bands, 165 eV screening cutoff): 70 min on 60 vCPUs (Intel Xeon).", "Together these used 95 vCPU-hours."]}}